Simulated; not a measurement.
{"formula": "Sr4Au5Ge2", "space_group": "P2/m", "property": "optical response and colour of a metal", "method": {"name": "r²SCAN", "program": "dft", "known_error": "In our tests on 21 metals, its reflectance near 633 nm missed the measured one by 4 percentage points in the median, but by 19 to 28 in copper, TiN and AuAl₂, and in an earlier test by 38 in VN."}, "notes": ["The spectrum is that of independent particles, without local fields or spin–orbit coupling. The free electrons' damping isn't calculated, but taken as 0.1 eV. The transitions between bands are smeared by 0.1 eV, and their lifetimes, which would smooth peaks and dips, are left out.", "A reflectance is a flat surface's at normal incidence, and the colour is that of its mirror reflection in daylight. They and ε are means over polarisations. The film is free-standing and has that mean ε, and the sunlight is AM1.5G. The sphere is far smaller than the wavelength, and a value for a range is a mean over photon energy.", "r²SCAN puts the filled d bands of Au too high, so any transitions from them begin too low, in a true metal by some tenths of an eV.", "The lowest plasmon is taken as the first energy at which ε₁ rises through zero with an ε₂ under 2, or under 5 if that zero is sharp. The strongest peak of energy loss can lie far higher. Over 8 eV ε₁ often grazes zero, so the plasmon can be many eV wide, and another zero could have counted. Its energy hasn't been tested against measurement."], "structure": {"cell": {"a": 7.549, "b": 4.394, "c": 8.562, "beta": 91.67}, "sites": [["Sr", "2m", 0.2338, 0, 0.3805], ["Sr", "2m", 0.2744, 0, 0.8682], ["Au", "1b", 0, 0.5, 0], ["Au", "2n", 0.0854, 0.5, 0.6494], ["Au", "2n", 0.3516, 0.5, 0.1285], ["Ge", "2n", 0.4335, 0.5, 0.6274]], "relaxed_in": "r²SCAN", "starting_structure": "a calculated one from the Alexandria database"}, "values": {"unscreened_plasma_energy_of_free_electrons_eV": 3.33, "least_unscreened_plasma_energy_over_polarisations_eV": 2.52, "polarisation_of_plasmon_and_onset": "in the direction in which the crystal conducts best", "lowest_plasmon_eV": 9.65, "interband_onset_eV": null, "reflectance_percent": {"450 nm": 45, "550 nm": 49, "633 nm": 52, "650 nm": 53}, "permittivity_at_633_nm": {"ε1": -8.1, "ε2": 10}, "interband_ε2": {"0.5 eV": 42, "0.75 eV": 29, "1 eV": 30, "1.25 eV": 28, "1.5 eV": 25, "2 eV": 9.8, "3 eV": 7.2, "5 eV": 5.8}, "plasmonic_quality_−ε1/ε2_at_633_nm": 0.79, "colour_CIELAB": {"L*": 76, "a*": 1, "b*": 5, "C*": 5}, "sunlight_absorbed_by_an_opaque_piece_percent": 44, "daylight_through_a_10_nm_film_percent": 46, "width_of_hyperbolic_range_eV": 0.45, "absorption_of_a_small_sphere_in_water_um2_per_um3": {"400 to 700 nm": 22, "700 to 1350 nm": 9.6}, "mean_interband_ε2_from_800_to_2500_nm": 29}, "ground_state": {"method": "r²SCAN", "program": "dft", "energy_above_hull_meV_per_atom": 89, "magnetic_order": "none"}, "notes_on_the_results": {"notes": ["The free electrons' plasma energy is 3.33 eV (4.1 perpendicular to the ab plane, 3.2 along b and 2.5 along a). The plasmon is given for light polarised in the direction in which the crystal conducts best. That polarisation's ε₁ first rises through zero at 4.74 eV, but with an ε₂ of 3.9 that is too damped to count as a plasmon. With such a loss a zero counts only if its width is under a fifth of its energy, and this one's width is 2.66 eV. The lowest zero that is sharp, or has little loss, is the plasmon at 9.65 eV.", "Up to 8 eV, the mean ε₂ of the transitions between bands has a local peak of 5.9 at 5.2 eV. For light polarised in the direction in which the crystal conducts best, the ε₂ of the transitions between bands is already over 1 at 0.3 eV, the lowest energy that is looked at, so no onset is given. A clear window, in which it stays under 1 just above the plasmon, is looked for only where the plasmon lies under 5 eV.", "At 633 nm, by axis, ε is −19 + 15i at 39° from a, −7.6 + 13i at 38° from c and 2.6 + 3.4i along b. Depending on the polarisation, the reflectance runs from 18 to 78%, a contrast of 60 points.", "Between 0.5 and 5 eV, a small sphere of it in water absorbs with its most prominent peak at 1.35 eV, where its cross-section for each volume is 13 μm² per μm³ and ε is −2.5 + 4.5i for the polarisation that absorbs most. By 5 eV that cross-section has risen further, to 65. The sphere's plasmon needs ε₁ near −3.5 and a small ε₂.", "From 2.13 eV to 2.58 eV the crystal is hyperbolic: ε₁ is negative for one polarisation and positive for another, and in both larger in size than ε₂. The loss matters least at 2.30 eV, where ε is −11 + 7.2i at 37° from a and 4.4 + 3.0i along b. Its lower end is set by the positive ε₁, and just beyond it ε is 3.3 + 3.4i along b. Its upper end is set by the negative ε₁, and just beyond it ε is −6.2 + 6.2i at 37° from a."]}, "run_times": {"this_property": ["r²SCAN single point with independent-particle optics (11 atoms, 210 k-points, 105-point k-mesh for the optics, 183 bands, k·p interpolation between the k-points): 60 s on 16 vCPUs (Intel Xeon)."]}}